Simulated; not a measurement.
{"step": "AlClI* → AlCl* + I*", "face": "NiAl(110)", "about": "Part of a network of reactions for the thermal atomic layer deposition of NiAl on itself. The slab was cut from the crystal at rev-vdW-DF2's lattice (a = 2.881 Å), and is 6.2 Å thick, with its lowest 50% of atoms held and Al and Ni outermost. In rev-vdW-DF2 it had the lowest surface energy of 8 endings of 5 low-index faces that aren't polar, each in its smallest cell, at chemical potentials midway between those of the film's equilibria with its two neighbouring solids. In rev-vdW-DF2's tests of this slab with Cl, CO and an adatom, a finer k-mesh than the energies' moved an energy of adsorption by up to 0.02 eV (1.2%), a wider cell (where the site was the same) by 0.01 eV (1.1%), and more held layers by 0.04 eV (2.9%), where the percentages are of those energies' mean size.", "method": "Plane-wave PAW DFT in our DFT code. rev-vdW-DF2 made the structures and vibrations, from starts that learned potentials proposed, and r²SCAN+rVV10, optB88-vdW and RPBE are single points on those structures. optB88-vdW is close kin to rev-vdW-DF2, so their agreement shows little, and RPBE has no dispersion, so it binds large fragments too weakly. A star marks what is adsorbed. Each fragment is alone in its cell on a clean face, where a film that grows is crowded and rough. Energies are electronic, with no zero-point energy unless they say so. The slab is Al32Ni32, with its lowest 32 atoms held, in a cell of 0.94 nm² by 22.5 Å, with a dipole correction. Its k-mesh is 2×2 shifted for structures and 3×3 for energies, which are extrapolated from a Gaussian smearing of 0.2 eV. Each energy had a search for lower electronic states. rev-vdW-DF2's also tested for a magnet, and the other methods have spin only where it found one. Wavenumbers are with the slab held still, so by the reduced mass the stretch of a bond to one of its atoms is too low, by up to about half where that atom is much the lighter. Reactants and products are each at their lowest found, and apart, from runs that aren't among those timed here. Atoms count as bonded within 1.22 times the sum of their covalent radii plus 0.1 Å, and hollows of different stacking aren't told apart.", "search": "The learned potential PET-MAD began 18 scans and 40 guesses with the bonds half made, and refined the lowest, which it also tried at 24 other places. Another learned potential climbed from 32 copies of the lowest tops. DFT tried 2 of the lowest paths, and a lower one may exist. Moves between sites and conformers are taken to be faster than the step. One calculator jumped between all these structures, which is the likely cause of any warning on its trajectory's energy.", "known_errors": ["Against 15 barriers of small molecules on Ru, Rh, Ir and NiAl, derived from measurements (three are those of functionals that match molecular beams, one of them RPBE), the mean absolute error was 0.41 eV (46% of the mean size) in rev-vdW-DF2, 0.50 (55%) in r²SCAN+rVV10, 0.35 (39%) in optB88-vdW and 0.16 (18%) in RPBE. On average rev-vdW-DF2 put the 7 from the gas 0.56 eV (77%) too low, the 5 splittings on the surface 0.29 eV (31%) too low and the 3 recombinations 0.28 eV (22%) too high. In rev-vdW-DF2, 29 differences between them of over 0.2 eV (0.87 on average) were 58% off, and 86% had the right sign. So rev-vdW-DF2 missed our pass mark (0.2 eV and 25%, with differences under 50% off and 85% right in sign). RPBE met it. Trends between faces are barely tested. No measured case had a halogen, a precursor or a large ligand, or was on Mo or a silicide.", "In all 26 whole reactions that were checked against tabulated enthalpies (of metal halides, carbonyls and RuO₄), all four methods put the way from the gaseous precursor to the film too far uphill, by a mean 1.6 to 1.9 eV a molecule (47% to 57% of the mean size). Their spread doesn't show this error, and how it's shared among the steps is unknown.", "A random 162 steps were searched again on PET-MAD alone, about three times as hard and from another seed. In rev-vdW-DF2 its top was over 0.1 eV lower (about 14% of a typical barrier) in 24, and that much higher in 11. Only 10 of the lower ones were converged saddles that lead to the products, and those were at most 0.5 eV lower.", "As a test of the program alone, VASP made r²SCAN+rVV10 single points on the same structures for 1099 steps of smaller fragments without spin. Its barriers differed from our DFT code's by a mean 0.004 eV (0.6% of their mean size), and by at most 0.03."], "outcome": "The top is a saddle that was converged on DFT's forces, with a negative curvature along its mode. DFT relaxations from its two sides gave the structures before and after it. Those could stop at 0.05 eV/Å, so either may be a shelf and no true minimum. The Al–I distance is already 3.43 Å in the minimum before this saddle, which is past what counts as a bond. DFT also followed that first stretch, and its top lies 0.05 eV lower in rev-vdW-DF2, though that is no converged saddle.", "top_above_the_reactants_eV": {"rev-vdW-DF2": 0.28, "r²SCAN+rVV10": 0.19, "optB88-vdW": 0.35, "RPBE": 0.38, "range": "0.19 eV, 63% of their mean size (0.16 eV without RPBE)"}, "reaction_energy_eV": {"rev-vdW-DF2": -0.14, "r²SCAN+rVV10": -0.27, "optB88-vdW": -0.06, "RPBE": -0.06, "range": "0.21 eV, 158% of their mean size (0.21 eV without RPBE)", "signs": "agree"}, "rates": {"about": "By transition-state theory, at kT/h over the highest in free energy of the top and the two sides, with no tunnelling, diffusion or count of equivalent paths. Where two fragments meet, a constant is per site, and is to be multiplied by both coverages. The adsorbate's atoms vibrate harmonically on a rigid slab, with imaginary modes and those under 50 cm⁻¹ raised to that, which understates the entropy of what is loosely bound.", "°C": [200, 300, 400], "forward": {"rev-vdW-DF2_zero_point_change_to_the_top_eV": -0.01, "rev-vdW-DF2_prefactor_over_the_top_at_300_°C_per_s": "8.3e+12", "log10_rate_constant_per_s": {"rev-vdW-DF2": [10.1, 10.6, 11.0], "r²SCAN+rVV10": [11.0, 11.3, 11.6], "optB88-vdW": [9.3, 9.9, 10.4], "RPBE": [9.0, 9.7, 10.2], "range": [2.0, 1.6, 1.4], "range_without_RPBE": [1.7, 1.4, 1.2]}}, "backward": {"rev-vdW-DF2_zero_point_change_to_the_top_eV": -0.01, "rev-vdW-DF2_prefactor_over_the_top_at_300_°C_per_s": "7.3e+12", "log10_rate_constant_per_s": {"rev-vdW-DF2": [8.5, 9.3, 9.8], "r²SCAN+rVV10": [8.0, 8.9, 9.5], "optB88-vdW": [8.6, 9.3, 9.9], "RPBE": [8.2, 9.1, 9.7], "range": [0.6, 0.4, 0.4], "range_without_RPBE": [0.6, 0.4, 0.4]}}}, "in_rev-vdW-DF2": {"apart": {"AlClI*": "Al to 2 Al and 2 Ni; I to 1 Al", "AlCl*": "Al to 2 Al and 2 Ni", "I*": "I to 2 Al and 2 Ni"}, "along_the_path": {"before": {"eV_against_the_top_on_the_structures_mesh": -0.25, "parting_Al1–I3_Å": 3.43, "bonded": "Al to 2 Al and 2 Ni; I to 2 Al and 2 Ni"}, "top": {"eV_against_the_top_on_the_structures_mesh": 0.0, "parting_Al1–I3_Å": 4.31, "bonded": "Al to 1 Ni; I to 2 Al and 2 Ni"}, "after": {"eV_against_the_top_on_the_structures_mesh": -0.48, "parting_Al1–I3_Å": 5.76, "bonded": "Al to 2 Al and 2 Ni; I to 2 Al and 2 Ni"}}, "at_the_top": {"bonds_to_the_slab_Å": {"Al1–Ni(s)": [2.16], "I3–Ni(s)": [2.69, 2.69], "I3–Al(s)": [3.0, 3.02]}, "own_bonds_Å": {"Al1–Cl2": 2.1}, "bader_charge_e": 0.34, "bader_charges_e": {"Al1": 1.54, "Cl2": -0.8, "I3": -0.41}, "work_function_eV": {"clean": 4.89, "with_it": 4.77}, "d_band_centre_of_the_bonded_atoms_when_clean_eV": -1.53, "largest_move_of_a_slab_atom_Å": 0.09, "wavenumbers_cm-1": "55i 5i 21 55 57 63 101 196 580", "structure_Å": "Al1 0.00 0.00 1.95; Cl2 -0.06 -0.09 4.04; I3 -2.49 -3.51 2.12; Ni(s) 0.01 0.04 -0.21; Al(s) -4.22 -2.29 -0.05; Al(s) -0.78 -4.72 -0.04; Ni(s) -3.36 -4.72 -0.12; Ni(s) -1.63 -2.27 -0.11"}}, "run_times": ["a search for a fragment's poses with the learned potential PET-MAD (67 atoms): 373 s on 16 vCPUs (AMD EPYC).", "a search for a step's saddles with the learned potential PET-MAD (67 atoms): 756 s on 16 vCPUs (AMD EPYC).", "rev-vdW-DF2 search for a saddle and its ends in our DFT code, with the learned potential PET-MAD choosing the steps, 4 runs (67 atoms): 361 to 905 s each on 16 vCPUs (AMD EPYC).", "rev-vdW-DF2 relaxation of a slab in our DFT code (64 atoms): 23 s on 16 vCPUs (AMD EPYC).", "rev-vdW-DF2 single point on a slab in our DFT code, with a search for lower electronic states, 3 runs (64 to 67 atoms): 11 to 213 s each on 16 vCPUs (AMD EPYC).", "r²SCAN+rVV10 single point on a slab in our DFT code, with a search for lower electronic states, 2 runs (64 to 67 atoms): 71 to 121 s each on 16 vCPUs (AMD EPYC, Intel Xeon).", "optB88-vdW single point on a slab in our DFT code, with a search for lower electronic states, 2 runs (64 to 67 atoms): 18 to 41 s each on 16 vCPUs (AMD EPYC).", "RPBE single point on a slab in our DFT code, with a search for lower electronic states, 2 runs (64 to 67 atoms): 17 to 29 s each on 16 vCPUs (AMD EPYC).", "searches for saddles and their ends with a learned potential, and not DFT (67 atoms): 15 s on one shared H100.", "rev-vdW-DF2 force constants of an adsorbate by finite differences in our DFT code (67 atoms): 187 s on 16 vCPUs (AMD EPYC)."]}